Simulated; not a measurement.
{"formula": "Pb2Sb2O7", "space_group": "Ima2", "property": "electric field gradients and quadrupole couplings", "method": {"name": "r²SCAN", "program": "dft", "known_error": "In our tests on 74 crystals, 83 quadrupole couplings of various elements lay typically 10% from the measured ones, and within 25% four times in five, though small ones can be far off."}, "notes": ["The gradients are for atoms at rest. Vzz is the tensor's principal value of largest size. A coupling is the size of eQVzz/h, for the isotope's tabulated quadrupole moment Q (Stone, IAEA, INDC(NDS)-0833, 2021). A site's number counts its element's sites in the structure's order.", "Spin–orbit coupling is left out, which can move the gradients at and beside Pb and Sb. In our tests it moved some heavy elements' by next to nothing, and Bi's in Bi₂Se₃ by over half.", "We haven't compared a gradient at Pb1 and Pb2 with measurement, so the known error doesn't cover it.", "The remaining notes are on the crystal's structure and ground state.", "The gap in r²SCAN is typically 20 to 30% too narrow, by our tests."], "caution": "Some of these results are doubtful; see the notes after them.", "structure": {"cell": {"a": 10.47, "b": 7.903, "c": 7.505}, "sites": [["Pb", "4a", 0, 0, 0], ["Pb", "4b", 0.25, 0.2072, 0.2797], ["Sb", "4a", 0, 0, 0.5134], ["Sb", "4b", 0.25, 0.7477, 0.2613], ["O", "4b", 0.25, 0.6587, 0.5122], ["O", "8c", 0.0891, 0.2136, 0.5063], ["O", "8c", 0.1159, 0.577, 0.2132], ["O", "8c", 0.1215, 0.572, 0.8142]], "relaxed_in": "r²SCAN", "starting_structure": "a calculated one from the Materials Project"}, "values": {"sites": {"Pb1": {"Vzz_1e21_V_per_m2": 20.3, "asymmetry": 0.92}, "Pb2": {"Vzz_1e21_V_per_m2": 26.3, "asymmetry": 0.18}, "Sb1": {"Vzz_1e21_V_per_m2": -19.9, "asymmetry": 0.04, "Vzz_axis": "towards a neighbouring O", "isotope": "121Sb", "quadrupole_coupling_size_MHz": 261, "highest_NQR_line_MHz": 78.2}, "Sb2": {"Vzz_1e21_V_per_m2": 3.84, "asymmetry": 0.12, "Vzz_axis": "at 76° to its shortest bond (to O)", "isotope": "121Sb", "quadrupole_coupling_size_MHz": 50.4, "highest_NQR_line_MHz": 15.1}, "O1": {"Vzz_1e21_V_per_m2": 11.0, "asymmetry": 0.36, "isotope": "17O", "quadrupole_coupling_size_MHz": 6.81, "highest_NQR_line_MHz": 1.99}, "O2": {"Vzz_1e21_V_per_m2": 10.2, "asymmetry": 0.27, "isotope": "17O", "quadrupole_coupling_size_MHz": 6.34, "highest_NQR_line_MHz": 1.88}, "O3": {"Vzz_1e21_V_per_m2": 11.2, "asymmetry": 0.68, "isotope": "17O", "quadrupole_coupling_size_MHz": 6.96, "highest_NQR_line_MHz": 1.94}, "O4": {"Vzz_1e21_V_per_m2": 10.3, "asymmetry": 0.61, "isotope": "17O", "quadrupole_coupling_size_MHz": 6.36, "highest_NQR_line_MHz": 1.8}}}, "ground_state": {"method": "r²SCAN", "program": "dft", "energy_above_hull_meV_per_atom": 4, "magnetic_order": "none"}, "notes_on_the_results": {"notes": ["By Löwdin's projections, Sb1's p orbital along the axis of Vzz holds 0.60 electrons, and the two across it 0.58 each on average; Sb2's p orbital along the axis of Vzz holds 0.57 electrons, and the two across it 0.59 each on average. These counts move charge from anions to cations, so they compare only between sites with like neighbours, and to about 0.03 electron. In our tests an imbalance of under 0.2 electron followed the gradient poorly.", "Where the asymmetry is near 1, Vzz's sign and axis say little."]}, "run_times": {"this_property": ["r²SCAN single point with electric field gradients (22 atoms, 5×5×5 k-mesh): 35 s on 4 vCPUs (AMD EPYC).", "r²SCAN single point (22 atoms, 5×5×5 k-mesh): 49 s on 4 vCPUs (AMD EPYC).", "Together these used 5.6 vCPU-minutes."]}}